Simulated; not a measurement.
{"formula": "KCd2GaO4", "space_group": "I-42m", "property": "electric field gradients and quadrupole couplings", "method": {"name": "r²SCAN", "program": "dft", "known_error": "In our tests on 74 crystals, 83 quadrupole couplings of various elements lay typically 10% from the measured ones, and within 25% four times in five, though small ones can be far off."}, "notes": ["The gradients are for atoms at rest. Vzz is the tensor's principal value of largest size. A coupling is the size of eQVzz/h, for the isotope's tabulated quadrupole moment Q (Stone, IAEA, INDC(NDS)-0833, 2021).", "The remaining notes are on the crystal's structure and ground state.", "The gap of an oxide of Zn, Cd, In or tetravalent Sn in r²SCAN is often half the real one."], "values": {"sites": {"K": {"Vzz_1e21_V_per_m2": 1.39, "asymmetry": 0.0, "isotope": "39K", "quadrupole_coupling_size_MHz": 2.03, "highest_NQR_line_MHz": 1.02}, "Cd": {"Vzz_1e21_V_per_m2": 15.7, "asymmetry": 0.0}, "Ga": {"Vzz_1e21_V_per_m2": 0.7, "asymmetry": 0.0, "Vzz_axis": "along c", "isotope": "69Ga", "quadrupole_coupling_size_MHz": 2.89, "highest_NQR_line_MHz": 1.44}, "O": {"Vzz_1e21_V_per_m2": -7.18, "asymmetry": 0.1, "isotope": "17O", "quadrupole_coupling_size_MHz": 4.44, "highest_NQR_line_MHz": 1.33}}}, "structure": {"cell": {"a": 5.634, "c": 7.488}, "sites": [["K", "2a", 0, 0, 0], ["Cd", "4d", 0, 0.5, 0.25], ["Ga", "2b", 0, 0, 0.5], ["O", "8i", 0.1937, 0.1937, 0.3634]], "relaxed_in": "r²SCAN", "starting_structure": "a calculated one from the Alexandria database"}, "ground_state": {"method": "r²SCAN", "program": "dft", "energy_above_hull_meV_per_atom": 56, "magnetic_order": "none"}, "notes_on_the_results": {"notes": ["By Löwdin's projections, Ga's p orbital along the axis of Vzz holds 0.49 electrons, and the two across it 0.48 each on average. These counts move charge from anions to cations, so they compare only between sites with like neighbours, and to about 0.03 electron. In our tests an imbalance of under 0.2 electron followed the gradient poorly."]}, "run_times": {"this_property": ["r²SCAN single point with electric field gradients (8 atoms, 7×7×7 k-mesh): 16 s on 4 vCPUs (Intel Xeon).", "r²SCAN single point (8 atoms, 7×7×7 k-mesh): 18 s on 4 vCPUs (Intel Xeon).", "Together these used 2.3 vCPU-minutes."]}}